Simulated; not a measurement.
{"formula": "Sc2SbS", "space_group": "R-3m", "property": "Bader charges", "method": {"name": "r²SCAN, with Bader's analysis of the density", "program": "our DFT code", "known_error": "In our tests on over 100 crystals, our DFT code's and VASP's mean charges of an element differed by 0.01 e in the median, and by about 0.3 e at most, in perchlorates, where our DFT code's match a calculation with all the electrons."}, "notes": ["A Bader charge is not an oxidation state: in a salt it's usually smaller, and in an alloy it also counts how the atoms share the space.", "Our own script averages the atoms' charges, and gives any maximum of the density on a bond between two like atoms of a non-metal or metalloid to those atoms.", "Electrons between the atoms, as in an electride, count as an atom's unless the density has a maximum there.", "The values leave out spin–orbit coupling."], "caution": "The crystal's structure or ground state is in some doubt; see the notes after the results.", "structure": {"cell": {"a": 3.886, "c": 19.546}, "sites": [["Sc", "6c", 0, 0, 0.2403], ["Sb", "3a", 0, 0, 0], ["S", "3b", 0, 0, 0.5]], "relaxed_in": "r²SCAN", "starting_structure": "a calculated one from the Alexandria database"}, "values": {"mean_charges_e": {"Sc": 1.59, "Sb": -1.56, "S": -1.63}, "mean_basin_volumes_Å3": {"Sc": 11.6, "Sb": 35.3, "S": 26.7}}, "ground_state": {"method": "r²SCAN", "program": "our DFT code", "energy_above_hull_meV_per_atom": 75, "magnetic_order": "none"}, "notes_on_the_results": {"notes": ["The remaining notes are on the crystal's structure and ground state.", "The crystal lies 75 meV per atom above another structure of this formula, one from OQMD in space group Pnma."]}, "run_times": {"this_property": ["Our DFT code, r²SCAN single point with Bader charges (4 atoms, 2,916 k-points): 18 s on 4 vCPUs (AMD EPYC)."]}}